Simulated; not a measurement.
{"formula": "Ce4ReBr5", "space_group": "C2/m", "property": "relaxed structure and formation energy", "method": {"name": "r²SCAN+U (U = 1 eV on Ce)", "program": "dft", "known_error": "On oxides and halides of Ce and uranium in our tests, it missed measured formation enthalpies by 0.04 eV per atom on average."}, "notes": ["A learned potential took the relaxation's first steps, and DFT finished it. No distortion of lower symmetry was looked for, except any that an order of spins or orbitals brings, so the crystal may be unstable against one.", "The values with spin–orbit coupling rest on a further run, with no atom moved and the spins started along c. All the others leave it out.", "The hull is built from a list of measured and predicted phases of these elements, in the same method. Most of those were relaxed by a learned potential and then loosely by DFT, which in a few left the potential's cell as it was.", "The energies of the metals with a U, and of O₂, F₂ and Cl₂, each have a shift that is fitted to measured formation enthalpies.", "The states at the Fermi level are averaged over about 0.1 eV.", "A label such as Ce1 counts that element's sites, in the structure's order.", "The formation energy is relative to Ce's fitted energy, hcp Re and solid Br₂.", "Our list of phases has no other structure of this formula, so none was compared.", "The formation energy isn't corrected for spin–orbit coupling.", "r²SCAN+U can choose the wrong magnetic order, or give one to a crystal that really has none."], "caution": "Some of these results are doubtful; see the notes after them.", "values": {"formation_energy_eV_per_atom": -1.558, "energy_above_hull_meV_per_atom": 0, "band_gap_eV": 0.0, "states_at_fermi_level_per_eV_per_atom": 0.34, "unenhanced_sommerfeld_coefficient_mJ_per_K2_per_mol_of_atoms": 0.81, "density_g_per_cm3": 5.48, "volume_Å3_per_atom": 34.7, "magnetic_order": "ferromagnetic", "kind_of_order_is_decided_in_this_method": false, "net_moment_μB_per_formula_unit": 4.8, "band_gap_with_spin_orbit_eV": 0.0, "states_at_fermi_level_with_spin_orbit_per_eV_per_atom": 0.39, "dimensions_of_bonding": 3, "is_polar": false, "nearest_neighbours_Å": {"Ce–Re": 2.6, "Ce–Br": 3.03}, "neighbours": {"Ce1": "1 Re at 2.60 Å, 5 Br (2 at 3.05, 2 at 3.11 and 1 at 3.36 Å) and 4 Ce (2 at 3.93 and 2 at 3.99 Å)", "Ce2": "2 Re at 2.99 Å, 4 Br (1 at 3.03, 1 at 3.10 and 2 at 3.24 Å) and 4 Ce (2 at 3.93 and 2 at 3.99 Å)", "Re": "6 Ce (2 at 2.60 and 4 at 2.99 Å, the nearest two 180° apart) [octahedron, uneven bonds]", "Br1": "4 Ce at 3.24 Å", "Br2": "4 Ce (1 at 3.10, 2 at 3.11 and 1 at 3.36 Å)", "Br3": "3 Ce (1 at 3.03 and 2 at 3.05 Å)"}, "lowest_mixture_of_other_formulas": [{"formula": "CeBr2", "space_group": "P6_3/mmc", "share_of_atoms": 0.75, "formation_energy_eV_per_atom": -2.057, "structure_is_by_analogy": true}, {"formula": "Ce", "share_of_atoms": 0.15}, {"formula": "Re", "share_of_atoms": 0.1}], "energy_above_that_mixture_meV_per_atom": -15}, "structure": {"cell": {"a": 18.683, "b": 4.275, "c": 9.052, "beta": 106.24}, "sites": [["Ce", "4i", 0.1449, 0, 0.08], ["Ce", "4i", 0.4964, 0, 0.7674], ["Re", "2a", 0, 0, 0], ["Br", "2c", 0, 0, 0.5], ["Br", "4i", 0.3311, 0, 0.1507], ["Br", "4i", 0.3277, 0, 0.67]], "relaxed_in": "r²SCAN+U (U = 1 eV on Ce)", "before_relaxation": {"source": "a calculated one from the Alexandria database", "space_group": "C2/m", "cell": {"a": 18.603, "b": 4.138, "c": 8.818, "beta": 104.55}, "sites": [["Ce", "4i", 0.1491, 0, 0.0828], ["Ce", "4i", 0.4999, 0, 0.7784], ["Re", "2a", 0, 0, 0], ["Br", "2c", 0, 0, 0.5], ["Br", "4i", 0.3287, 0, 0.1607], ["Br", "4i", 0.3321, 0, 0.6613]]}}, "notes_on_the_results": {"notes": ["Through its 5 Br, Ce1 shares edges with 4 Ce, and corners with 5 Ce (Ce–Br–Ce 80 to 177°). Through its 4 Br, Ce2 shares an edge with 1 Ce, and corners with 9 Ce (Ce–Br–Ce 80 to 180°). That count leaves out Re.", "The lowest calculated mixture of competing phases rests on the fitted energy of Ce, with which that metal's compounds are usually off by 0.1 eV for each of its atoms, and seldom by over 0.3. Alloys and other metal-rich compounds of Ce are left out in r²SCAN+U, and one of them might lower the mixture.", "The magnetic order is undecided, since the lowest states are too close to rank with confidence.", "An order of the f orbitals shifts atoms by up to 0.02 Å, which is averaged out in the structure that is given.", "Occupations of the f shells' natural orbitals, out of 1 for each spin, with U = 1 eV on Ce: Ce1, majority 0.98, 0.06, 0.03 × 2, 0.01 × 3 and minority 0.04, 0.02 × 2, 0.01 × 3, 0.00; Ce2, majority 0.99, 0.06, 0.04, 0.02, 0.01 × 3 and minority 0.02 × 2, 0.01 × 4, 0.00.", "The electrons with a U may settle in several states, and this is the lowest that a search found in this cell. The orbitals with a U have less symmetry than the starting structure, and the atoms were free to follow. The moment on Ce is the spin alone, without the orbital moment, which opposes the spin and is usually larger.", "The crystal comes out as a metal with its U, which suits insulators: a U favours moments, and an order of charges or orbitals that would open a gap can be missed."]}, "run_times": {"relaxation_and_ground_state": ["The learned potential PET-MAD, first guess at the structure, which DFT may not use (10 atoms): 14 s on 4 vCPUs (AMD EPYC).", "r²SCAN+U single point, 6 runs (10 atoms): from 3.5 min (63 k-points, light settings) to 26 min (30 k-points, spin-polarised) on 4 vCPUs (Intel Xeon), summing to 66 min.", "r²SCAN+U single point, 44 runs (spin-polarised): from 45 s (10 atoms, 63 k-points, light settings) to 18 min (20 atoms, 36 k-points, light settings) on 16 vCPUs, summing to 3.2 h.", "r²SCAN+U single point (20 atoms, 180 k-points, spin-polarised): 65 min on 32 vCPUs (Intel Xeon).", "r²SCAN+U search for the lowest filling of the orbitals, 3 runs (10 atoms, spin-polarised, light settings): from 5.0 min to 8.5 min (both of those: 12 k-points) on 4 vCPUs (Intel Xeon), summing to 21 min.", "r²SCAN+U relaxation, with its SCF unconverged, 9 runs (spin-polarised): from 1.8 min (10 atoms, 135 k-points) to 44 min (20 atoms, 180 k-points) on 16 vCPUs, summing to 2.1 h.", "r²SCAN+U relaxation (10 atoms, 135 k-points, spin-polarised, 13 steps): 77 min on 16 vCPUs (Intel Xeon).", "r²SCAN+U relaxation, 8 runs (spin-polarised): from 18 min (10 atoms, 128 k-points, 10 steps) to 2.0 h (20 atoms, 64 k-points, 10 steps) on 32 vCPUs (Intel Xeon), summing to 9.0 h.", "r²SCAN+U single point, with its SCF unconverged (10 atoms, 30 k-points, spin-polarised): 28 min on 4 vCPUs (Intel Xeon).", "r²SCAN+U single point, with its SCF unconverged (20 atoms, 180 k-points, spin-polarised): 24 min on 16 vCPUs (Intel Xeon).", "r²SCAN+U single point with band energies, with its SCF unconverged (10 atoms, 360 k-points, bands at 346 k-points, spin-polarised): 16 min on 16 vCPUs (Intel Xeon).", "r²SCAN+U single point with band energies (10 atoms, 360 k-points, bands at 346 k-points, spin-polarised): 6.5 min on 16 vCPUs (Intel Xeon).", "r²SCAN+U single point with density of states (10 atoms, 63 k-points, 504-point k-mesh for the density of states, spin-polarised): 8.6 min on 16 vCPUs (Intel Xeon).", "r²SCAN+U+SOC single point with density of states (10 atoms, 63 k-points, 504-point k-mesh for the density of states): 20 min on 16 vCPUs (Intel Xeon).", "Together these used 455 vCPU-hours."]}}